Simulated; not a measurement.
{"formula": "Fr2NaEuBr6", "space_group": "Fm-3m", "property": "effective masses", "method": {"name": "r²SCAN+rVV10 without spin–orbit coupling or phonons, as the bare bands' conductivity masses, averaged over each edge's carriers at 300 K", "program": "The DFT code and BoltzTraP2 26.3.1", "known_error": "We have no test on magnets or on bands as narrow as its electrons', whose masses depend strongly on the functional, and whose real carriers often hop as small polarons."}, "notes": ["The distance to the next band is the least at one k-point, among the states within 0.1 eV of the edge.", "The masses are averaged over magnetic domains.", "Spin–orbit coupling on its heavy atoms can change the masses markedly.", "Spin–orbit coupling splits a degenerate valence top, and in our tests on nine cubic crystals made the holes' density-of-states mass 1.8 times lighter.", "The moments are held in their order, which a real crystal may have lost at 300 K. Another order, even of nearly the same energy, can halve or double a heavy mass.", "The remaining notes are on the crystal's structure and ground state.", "Nearly all the compounds of Fr from which the hull is built are copies of like elements' compounds, so a missing competing phase is likelier than usual.", "r²SCAN puts Eu's filled 4f levels too high, which narrows the gap of a compound of divalent Eu or closes it, and its volume can be 5% too small. It also binds trivalent Eu too weakly, by about 0.6 eV for each Eu atom beyond its usual error, in our test against measurement.", "Beside the open 4f shell of trivalent Ce, Eu or Yb, the gap in r²SCAN+rVV10 usually opens at the 4f levels, and was 4 to 8 times too narrow in our tests on five oxides.", "r²SCAN+rVV10 can choose the wrong magnetic order, or give one to a crystal that really has none."], "caution": "Some of these results are doubtful; see the notes after them.", "structure": {"cell": {"a": 11.348}, "sites": [["Fr", "8c", 0.25, 0.25, 0.25], ["Na", "4a", 0, 0, 0], ["Eu", "4b", 0.5, 0.5, 0.5], ["Br", "24e", 0.2509, 0, 0]], "relaxed_in": "r²SCAN+rVV10", "starting_structure": "a guess, made by putting other elements into another crystal's structure, with its cell estimated from like compounds, by learned potentials and a fit to DFT's volumes"}, "values": {"electron_mass_mₑ": 20, "electron_density_of_states_mass_mₑ": 6.5, "effective_density_of_conduction_states_at_300_K_per_cm3": 4.2e+20, "distance_to_the_next_conduction_band_of_its_spin_eV": 4.16, "hole_mass_mₑ": 3.0, "hole_density_of_states_mass_mₑ": 7.8, "effective_density_of_valence_states_at_300_K_per_cm3": 5.5e+20, "distance_to_the_next_valence_band_of_its_spin_eV": 0.0}, "ground_state": {"method": "r²SCAN+rVV10", "program": "dft", "energy_above_hull_meV_per_atom": 0, "magnetic_order": "antiferromagnetic", "kind_of_order_is_decided_in_this_method": false}, "notes_on_the_results": {"notes": ["Two bands of one spin meet at the valence top, to within 5 meV.", "The gap of these bands, 0.28 eV, is well under HSE06's, 1.59, so their edges may be other states than the real ones, or have other shapes.", "The magnetic cell is twice as large as the crystal's primitive cell. That folds the bands, so the next band can be the same one, brought from another wavevector.", "A check of the slopes at some points suggests that the interpolation makes the holes about 8% too heavy.", "The remaining notes are on the crystal's structure and ground state.", "Its Eu has a moment of about 6 μB, which marks it as trivalent, or nearly so. The real trivalent ion has no moment in its ground state, since its orbital moment, which is left out here, cancels its spin. r²SCAN+rVV10 also puts its one empty majority-spin 4f level at or just above the Fermi level, which closes any real gap or makes it far too narrow.", "The magnetic order is undecided, since the lowest states are too close to rank with confidence. The spins lie 8.0 Å or more apart and hardly couple, so they would be paramagnetic at all but the lowest temperatures.", "A distortion to a lower symmetry strains the crystal by up to 1.3%, which is averaged out in the structure that is given."]}, "run_times": {"this_property": ["r²SCAN+rVV10 single point with band energies, 6 runs (20 atoms, 64 k-points, spin-polarised): from 1.8 min (bands at 16 k-points) to 8.3 min (bands at 320 k-points) on 16 vCPUs (Intel Xeon), summing to 28 min.", "BoltzTraP2, band interpolation and Boltzmann transport (20 atoms, 30 bands, 404 irreducible k-points): 18 s on 4 vCPUs (AMD EPYC).", "Together these used 7.6 vCPU-hours."]}}